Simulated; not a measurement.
{"subject": "Diffusion of Zn along the Σ5 (001) twist boundary of Rh (fcc)", "series": ["Solutes and the host's own atoms diffusing along the Σ5 (001) twist boundary of Rh (fcc), in which the moving element changes", "Diffusion of Zn along grain boundaries of Rh (fcc), in which the boundary changes", "Diffusion of Zn along the Σ5 (001) twist boundary of metals, in which the host changes"], "method": "Plane-wave PAW r²SCAN in our DFT code, at a cutoff of 450 eV, with no spin–orbit coupling, zero-point energy, tunnelling or entropy. The periodic cell has 150 sites and one defect, 8.5 Å from its images. Its size is fixed, as are the atoms at its second boundary, 13.6 Å away on one side and 15.4 Å on the other side. The perfect crystal's cell has 108 sites, and meshes that are about as dense. A learned potential proposed the defect's forms and the hops between them, some of several atoms at once, within about 4.5 Å of the boundary. An optimiser of ours then relaxed on r²SCAN's forces the forms that might be lowest, and the forms and saddles of the lowest routes, aiming at 0.03 eV/Å, on 5 k-points and with a Gaussian smearing of 0.25 eV. Those runs had no spin. Hops in which atoms pass from site to site in a ring round the cell were left out. Each relaxed hop was traced from end to end, in steps that move no atom by more than about 1 Å, so a short one may have no points but its ends and its top. No frequencies were calculated. Each energy is a single point on 27 k-points, with a search for lower electronic states, extrapolated from a smearing of 0.15 eV. There the program solves a few k-points and interpolates to the rest, and the search's trials take a coarser mesh. The other methods are such single points on r²SCAN's deciding structures, on 27 k-points, scaled to their own volume of Rh: PBEsol (360 eV, lengths × 0.9943) and RPBE (360 eV, lengths × 1.0142). Lengths, charges and moments are r²SCAN's. A route is a chain of hops that carries Zn on without end, at least partly along the named direction, and its migration barrier is its highest point over that defect's lowest form. A guest and its vacancy or extra atom travel together, within about half the cell's width, so routes on which they part are left out. Each activation energy counts from the lowest state in its own cell, so where the boundary binds the mover it can have a higher one than the crystal and still carry more. An activation energy adds the cost of forming that defect from the lowest state of Zn in the same cell, with the host's atoms taken from or given to the perfect crystal.", "known_errors": "In random cases without a gap, a second search, twice as hard and on another potential, changed the easiest direction's value by 0.03 eV on average (2% of the mean value), and by over 0.1 eV in 4 of 32, and the other direction's by 0.02 eV on average (1% of the mean value), and by over 0.1 eV in 3 of 32. In tests, mostly of metals' grain boundaries, a new search in a cell of about twice the area changed the easiest direction's value by 0.15 eV on average (8% of the mean value), and by over 0.1 eV in 7 of 12, and the other direction's by 0.13 eV on average (6% of the mean value), and by over 0.1 eV in 3 of 11. One ordered boundary or interface at 0 K isn't a real one, which is more disordered and has many routes.", "lab_check": "This sort missed its lab check, of activation energies in metals. Differences between guests in one metal were off by 0.41 eV, or 148% of their measured size. Differences between metals' self-diffusion were off by 0.50 eV, or 54% of their measured size. Most guests' measurements are of the triple product, which includes segregation, and were compared with the route's top over the guest in the perfect crystal. The median of three of our higher-energy boundaries stood for a polycrystal. Each was taken in its easiest direction, though a real polycrystal needs the harder ones too.", "clean_boundary": {"method": "r²SCAN", "crystal": "fcc", "sigma": 5, "disorientation_deg": 36.87, "energy_J_m2": 1.203, "excess_volume_A": 0.25, "work_of_separation_J_m2": 4.09, "roomiest_hole_radius_A": 2.0, "roomiest_hole_radius_in_the_bulk_A": 1.9, "repeat_in_coincidence_cells": 1, "found_by": "A search of 1,241 trials on interatomic potentials, ranked by the learned PET-MAD, varied the grains' slide, the boundary's number of atoms and its repeat, at the crystal's composition. r²SCAN relaxed the lowest candidates, and this is the lowest of those that ended soundly, or the simplest that ties with it. Another form lies within 3% of its energy."}, "doubts": ["Some of these results are doubtful; see the notes after them."], "in_the_perfect_crystal": [{"defect": "Zn on a site", "searched": {"PET-MAD": {"starts": 5, "forms": 1}, "r²SCAN": {"forms": 1}}, "forms": [{"form": "A", "Zn": {"neighbours_A": {"Rh": [2.69, 2.69, 2.69, 2.69, 2.69, 2.69, 2.69, 2.69, 2.69, 2.69, 2.69, 2.69]}, "next_atom_beyond_those_A": 3.79, "Voronoi_volume_A3": 13.7, "from_the_nearest_Rh_site_A": 0.0, "Bader_charge_e": 0.52}, "over_the_lowest_form_eV": {"r²SCAN": 0.0}}], "lowest_form_over_the_lowest_state_of_Zn_here_eV": {"r²SCAN": 0.0, "PBEsol": 0.0, "RPBE": 0.0}}, {"defect": "Zn in place of Rh, with one Rh vacancy", "searched": {"PET-MAD": {"starts": 20, "forms": 5, "paths": 11}, "r²SCAN": {"forms": 4, "paths": 2, "further_tops_looked_at": 2}}, "forms": [{"form": "A", "Zn": {"neighbours_A": {"Rh": [2.68, 2.68, 2.68, 2.68, 2.69, 2.69, 2.7, 2.7, 2.7, 2.7, 2.71, 2.73]}, "next_atom_beyond_those_A": 3.77, "Voronoi_volume_A3": 13.8, "from_the_nearest_Rh_site_A": 0.03, "Bader_charge_e": 0.53}, "emptiest_Rh_site_before_it_was_emptied": {"neighbours_A": {"Rh": [2.69, 2.69, 2.69, 2.69, 2.69, 2.69, 2.69, 2.69, 2.69, 2.69, 2.69, 2.69]}, "next_atom_beyond_those_A": 3.8, "Voronoi_volume_A3": 13.7}, "nearest_atom_to_that_site_now_A": 2.63, "Zn_to_that_A": 5.35, "over_the_lowest_form_eV": {"r²SCAN": 0.0}}, {"form": "B", "Zn": {"neighbours_A": {"Rh": [2.65, 2.65, 2.65, 2.65, 2.67, 2.68, 2.72, 2.72, 2.72, 2.72, 2.76]}, "next_atom_beyond_those_A": 3.7, "Voronoi_volume_A3": 14.9, "from_the_nearest_Rh_site_A": 0.08, "Bader_charge_e": 0.5}, "emptiest_Rh_site_before_it_was_emptied": {"neighbours_A": {"Rh": [2.69, 2.69, 2.69, 2.69, 2.69, 2.69, 2.69, 2.69, 2.69, 2.69, 2.69, 2.69]}, "next_atom_beyond_those_A": 3.8, "Voronoi_volume_A3": 13.7}, "nearest_atom_to_that_site_now_A": 2.61, "Zn_to_that_A": 2.61, "over_the_lowest_form_eV": {"r²SCAN": 0.01}}, {"form": "C", "Zn": {"neighbours_A": {"Rh": [2.68, 2.68, 2.68, 2.69, 2.69, 2.69, 2.69, 2.69, 2.69, 2.69, 2.71, 2.71]}, "next_atom_beyond_those_A": 3.79, "Voronoi_volume_A3": 13.8, "from_the_nearest_Rh_site_A": 0.0, "Bader_charge_e": 0.51}, "emptiest_Rh_site_before_it_was_emptied": {"neighbours_A": {"Rh": [2.69, 2.69, 2.69, 2.69, 2.69, 2.69, 2.69, 2.69, 2.69, 2.69, 2.69, 2.69]}, "next_atom_beyond_those_A": 3.8, "Voronoi_volume_A3": 13.7}, "nearest_atom_to_that_site_now_A": 2.64, "Zn_to_that_A": 4.65, "over_the_lowest_form_eV": {"r²SCAN": 0.03}}, {"form": "D", "Zn": {"neighbours_A": {"Rh": [2.68, 2.68, 2.69, 2.69, 2.69, 2.69, 2.69, 2.69, 2.69, 2.69, 2.7, 2.7]}, "next_atom_beyond_those_A": 3.79, "Voronoi_volume_A3": 13.8, "from_the_nearest_Rh_site_A": 0.0, "Bader_charge_e": 0.51}, "emptiest_Rh_site_before_it_was_emptied": {"neighbours_A": {"Rh": [2.69, 2.69, 2.69, 2.69, 2.69, 2.69, 2.69, 2.69, 2.69, 2.69, 2.69, 2.69]}, "next_atom_beyond_those_A": 3.8, "Voronoi_volume_A3": 13.7}, "nearest_atom_to_that_site_now_A": 2.64, "Zn_to_that_A": 6.01, "over_the_lowest_form_eV": {"r²SCAN": 0.07}}], "lowest_form_over_the_lowest_state_of_Zn_here_eV": {"r²SCAN": 1.78, "PBEsol": 2.0, "RPBE": 1.65}, "main_hops": [{"hop": 1, "between_forms": ["B", "B"], "atoms_that_move_A": [["Zn", 2.53]], "Zn_at_the_top": {"neighbours_A": {"Rh": [2.43, 2.43, 2.43, 2.43]}, "next_atom_beyond_those_A": 2.94, "Voronoi_volume_A3": 17.1, "Bader_charge_e": 0.53}, "top_over_its_two_ends_eV": {"r²SCAN": [0.7, 0.7]}, "top_over_the_lowest_form_eV": {"r²SCAN": 0.71}}, {"hop": 2, "between_forms": ["B", "B"], "atoms_that_move_A": [["Rh", 2.65]], "Rh_at_the_top": {"neighbours_A": {"Rh": [2.44, 2.48, 2.5, 2.85, 2.86, 2.97, 2.97], "Zn": [2.45]}, "next_atom_beyond_those_A": 3.47, "Voronoi_volume_A3": 17.2, "Bader_charge_e": -0.0}, "top_over_its_two_ends_eV": {"r²SCAN": [1.69, 1.69]}, "top_over_the_lowest_form_eV": {"r²SCAN": 1.7}}], "lowest_route_in_any_direction": {"hops_in_a_repeat": 4, "repeat_A": 2.69, "highest_hop": 2, "migration_barrier_eV": {"r²SCAN": 1.7, "PBEsol": 1.82, "RPBE": 1.59}}}, {"defect": "Zn as an interstitial, or on a site beside an interstitial Rh atom", "not_calculated": "The learned potential put this defect's forms, and any routes that it found, over 1 eV above another's."}], "at_the_boundary": [{"defect": "Zn on a site", "searched": {"PET-MAD": {"starts": 36, "forms": 20}, "r²SCAN": {"forms": 10}}, "forms": [{"form": "A", "Zn": {"height_A": 1.13, "neighbours_A": {"Rh": [2.46, 2.62, 2.63, 2.66, 2.66, 2.66, 2.67, 2.7, 2.71, 2.76]}, "next_atom_beyond_those_A": 3.44, "Voronoi_volume_A3": 14.6, "from_the_nearest_Rh_site_A": 0.04, "Bader_charge_e": 0.47}, "over_the_lowest_form_eV": {"r²SCAN": 0.0}}], "lowest_form_over_the_lowest_state_of_Zn_here_eV": {"r²SCAN": 0.0, "PBEsol": 0.0, "RPBE": 0.0}}, {"defect": "Zn in place of Rh, with one Rh vacancy", "searched": {"PET-MAD": {"starts": 292, "forms": 322, "paths": 584}, "r²SCAN": {"forms": 44, "paths": 25, "further_tops_looked_at": 21}}, "forms": [{"form": "A", "Zn": {"height_A": 0.8, "neighbours_A": {"Rh": [2.49, 2.52, 2.62, 2.63, 2.65, 2.77, 2.84, 2.86, 3.0]}, "next_atom_beyond_those_A": 3.19, "Voronoi_volume_A3": 16.5, "from_the_nearest_Rh_site_A": 1.2, "Bader_charge_e": 0.49}, "emptiest_Rh_site_before_it_was_emptied": {"height_A": 1.14, "neighbours_A": {"Rh": [2.47, 2.63, 2.64, 2.64, 2.65, 2.66, 2.66, 2.7, 2.73, 2.77]}, "next_atom_beyond_those_A": 3.42, "Voronoi_volume_A3": 14.5}, "nearest_atom_to_that_site_now_A": 1.61, "Zn_to_that_A": 1.61, "over_the_lowest_form_eV": {"r²SCAN": 0.0}}, {"form": "B", "Zn": {"height_A": 0.8, "neighbours_A": {"Rh": [2.5, 2.53, 2.61, 2.63, 2.65, 2.77, 2.83, 2.87, 2.98]}, "next_atom_beyond_those_A": 3.19, "Voronoi_volume_A3": 16.5, "from_the_nearest_Rh_site_A": 1.18, "Bader_charge_e": 0.49}, "emptiest_Rh_site_before_it_was_emptied": {"height_A": 1.15, "neighbours_A": {"Rh": [2.46, 2.63, 2.64, 2.64, 2.65, 2.66, 2.66, 2.7, 2.72, 2.78]}, "next_atom_beyond_those_A": 3.42, "Voronoi_volume_A3": 14.5}, "nearest_atom_to_that_site_now_A": 1.62, "Zn_to_that_A": 1.62, "over_the_lowest_form_eV": {"r²SCAN": 0.0}}, {"form": "C", "Zn": {"height_A": 0.8, "neighbours_A": {"Rh": [2.49, 2.52, 2.62, 2.63, 2.65, 2.76, 2.83, 2.87, 3.0]}, "next_atom_beyond_those_A": 3.2, "Voronoi_volume_A3": 16.5, "from_the_nearest_Rh_site_A": 1.18, "Bader_charge_e": 0.49}, "emptiest_Rh_site_before_it_was_emptied": {"height_A": 1.15, "neighbours_A": {"Rh": [2.46, 2.63, 2.64, 2.64, 2.65, 2.66, 2.66, 2.7, 2.73, 2.78]}, "next_atom_beyond_those_A": 3.42, "Voronoi_volume_A3": 14.5}, "nearest_atom_to_that_site_now_A": 1.62, "Zn_to_that_A": 1.62, "over_the_lowest_form_eV": {"r²SCAN": 0.01}}, {"form": "D", "Zn": {"height_A": 0.8, "neighbours_A": {"Rh": [2.49, 2.53, 2.62, 2.63, 2.65, 2.77, 2.83, 2.87, 2.99]}, "next_atom_beyond_those_A": 3.19, "Voronoi_volume_A3": 16.5, "from_the_nearest_Rh_site_A": 1.19, "Bader_charge_e": 0.49}, "emptiest_Rh_site_before_it_was_emptied": {"height_A": 1.15, "neighbours_A": {"Rh": [2.46, 2.63, 2.64, 2.64, 2.64, 2.66, 2.66, 2.7, 2.72, 2.78]}, "next_atom_beyond_those_A": 3.42, "Voronoi_volume_A3": 14.5}, "nearest_atom_to_that_site_now_A": 1.61, "Zn_to_that_A": 1.61, "over_the_lowest_form_eV": {"r²SCAN": 0.02}}, {"form": "E", "Zn": {"height_A": 0.81, "neighbours_A": {"Rh": [2.49, 2.52, 2.62, 2.63, 2.65, 2.77, 2.83, 2.87, 2.99]}, "next_atom_beyond_those_A": 3.19, "Voronoi_volume_A3": 16.6, "from_the_nearest_Rh_site_A": 1.18, "Bader_charge_e": 0.49}, "emptiest_Rh_site_before_it_was_emptied": {"height_A": 1.15, "neighbours_A": {"Rh": [2.46, 2.63, 2.64, 2.64, 2.65, 2.66, 2.66, 2.7, 2.73, 2.78]}, "next_atom_beyond_those_A": 3.42, "Voronoi_volume_A3": 14.5}, "nearest_atom_to_that_site_now_A": 1.61, "Zn_to_that_A": 1.61, "over_the_lowest_form_eV": {"r²SCAN": 0.03}}, {"form": "F", "Zn": {"height_A": 1.11, "neighbours_A": {"Rh": [2.47, 2.59, 2.61, 2.64, 2.64, 2.66, 2.67, 2.67, 2.67, 2.76]}, "next_atom_beyond_those_A": 3.7, "Voronoi_volume_A3": 14.3, "from_the_nearest_Rh_site_A": 0.2, "Bader_charge_e": 0.45}, "emptiest_Rh_site_before_it_was_emptied": {"height_A": 1.15, "neighbours_A": {"Rh": [2.46, 2.63, 2.64, 2.64, 2.65, 2.66, 2.66, 2.7, 2.73, 2.77]}, "next_atom_beyond_those_A": 3.43, "Voronoi_volume_A3": 14.5}, "nearest_atom_to_that_site_now_A": 1.54, "Zn_to_that_A": 3.52, "host_atoms_well_off_their_sites": 1, "over_the_lowest_form_eV": {"r²SCAN": 0.15}}, {"form": "G", "Zn": {"height_A": 1.12, "neighbours_A": {"Rh": [2.49, 2.6, 2.61, 2.64, 2.65, 2.66, 2.68, 2.72, 2.75, 2.77, 2.79]}, "next_atom_beyond_those_A": 3.71, "Voronoi_volume_A3": 14.0, "from_the_nearest_Rh_site_A": 0.13, "Bader_charge_e": 0.46}, "emptiest_Rh_site_before_it_was_emptied": {"height_A": 1.15, "neighbours_A": {"Rh": [2.46, 2.63, 2.64, 2.64, 2.65, 2.66, 2.66, 2.7, 2.73, 2.77]}, "next_atom_beyond_those_A": 3.43, "Voronoi_volume_A3": 14.5}, "nearest_atom_to_that_site_now_A": 1.59, "Zn_to_that_A": 3.7, "host_atoms_well_off_their_sites": 1, "over_the_lowest_form_eV": {"r²SCAN": 0.15}}, {"form": "H", "Zn": {"height_A": 1.12, "neighbours_A": {"Rh": [2.49, 2.6, 2.61, 2.64, 2.65, 2.66, 2.68, 2.72, 2.75, 2.77, 2.79]}, "next_atom_beyond_those_A": 3.71, "Voronoi_volume_A3": 14.0, "from_the_nearest_Rh_site_A": 0.13, "Bader_charge_e": 0.46}, "emptiest_Rh_site_before_it_was_emptied": {"height_A": 1.15, "neighbours_A": {"Rh": [2.47, 2.63, 2.64, 2.64, 2.65, 2.66, 2.66, 2.7, 2.72, 2.77]}, "next_atom_beyond_those_A": 3.42, "Voronoi_volume_A3": 14.5}, "nearest_atom_to_that_site_now_A": 1.59, "Zn_to_that_A": 3.72, "host_atoms_well_off_their_sites": 1, "over_the_lowest_form_eV": {"r²SCAN": 0.16}}, {"form": "I", "Zn": {"height_A": 1.1, "neighbours_A": {"Rh": [2.46, 2.57, 2.62, 2.65, 2.68, 2.71, 2.73, 2.76, 2.79]}, "next_atom_beyond_those_A": 3.2, "Voronoi_volume_A3": 15.9, "from_the_nearest_Rh_site_A": 0.15, "Bader_charge_e": 0.47}, "emptiest_Rh_site_before_it_was_emptied": {"height_A": 1.15, "neighbours_A": {"Rh": [2.46, 2.63, 2.64, 2.64, 2.65, 2.66, 2.66, 2.7, 2.73, 2.78]}, "next_atom_beyond_those_A": 3.42, "Voronoi_volume_A3": 14.5}, "nearest_atom_to_that_site_now_A": 2.31, "Zn_to_that_A": 2.59, "over_the_lowest_form_eV": {"r²SCAN": 0.22}}, {"form": "J", "Zn": {"height_A": 1.1, "neighbours_A": {"Rh": [2.46, 2.57, 2.62, 2.64, 2.69, 2.72, 2.74, 2.77, 2.79]}, "next_atom_beyond_those_A": 3.18, "Voronoi_volume_A3": 16.0, "from_the_nearest_Rh_site_A": 0.16, "Bader_charge_e": 0.47}, "emptiest_Rh_site_before_it_was_emptied": {"height_A": 1.14, "neighbours_A": {"Rh": [2.47, 2.63, 2.64, 2.64, 2.65, 2.66, 2.66, 2.7, 2.73, 2.77]}, "next_atom_beyond_those_A": 3.42, "Voronoi_volume_A3": 14.5}, "nearest_atom_to_that_site_now_A": 2.31, "Zn_to_that_A": 2.58, "over_the_lowest_form_eV": {"r²SCAN": 0.22}}, {"form": "K", "Zn": {"height_A": 1.12, "neighbours_A": {"Rh": [2.46, 2.61, 2.63, 2.65, 2.65, 2.66, 2.67, 2.68, 2.68, 2.77]}, "next_atom_beyond_those_A": 3.71, "Voronoi_volume_A3": 14.5, "from_the_nearest_Rh_site_A": 0.09, "Bader_charge_e": 0.45}, "emptiest_Rh_site_before_it_was_emptied": {"height_A": 1.15, "neighbours_A": {"Rh": [2.47, 2.63, 2.64, 2.64, 2.65, 2.66, 2.66, 2.7, 2.72, 2.77]}, "next_atom_beyond_those_A": 3.42, "Voronoi_volume_A3": 14.5}, "nearest_atom_to_that_site_now_A": 2.24, "Zn_to_that_A": 3.41, "over_the_lowest_form_eV": {"r²SCAN": 0.25}}], "lowest_form_over_the_lowest_state_of_Zn_here_eV": {"r²SCAN": 1.14, "PBEsol": 1.24, "RPBE": 1.0}, "main_hops": [{"hop": 1, "between_forms": ["G", "C"], "atoms_that_move_A": [["Rh", 1.96], ["Rh", 1.16], ["Zn", 1.05]], "Zn_at_the_top": {"height_A": 1.04, "neighbours_A": {"Rh": [2.47, 2.54, 2.58, 2.69, 2.7, 2.7, 2.83, 2.83, 2.85, 3.03, 3.06]}, "next_atom_beyond_those_A": 3.49, "Voronoi_volume_A3": 15.1, "Bader_charge_e": 0.46}, "top_over_its_two_ends_eV": {"r²SCAN": [0.32, 0.46]}, "top_over_the_lowest_form_eV": {"r²SCAN": 0.47}}, {"hop": 2, "between_forms": ["A", "H"], "atoms_that_move_A": [["Rh", 1.96], ["Rh", 1.16], ["Zn", 1.07]], "Zn_at_the_top": {"height_A": 1.04, "neighbours_A": {"Rh": [2.47, 2.54, 2.58, 2.69, 2.7, 2.7, 2.83, 2.84, 2.85, 3.03, 3.06]}, "next_atom_beyond_those_A": 3.49, "Voronoi_volume_A3": 15.1, "Bader_charge_e": 0.46}, "top_over_its_two_ends_eV": {"r²SCAN": [0.47, 0.3]}, "top_over_the_lowest_form_eV": {"r²SCAN": 0.47}}, {"hop": 3, "between_forms": ["one that isn't listed", "G"], "atoms_that_move_A": [["Rh", 1.49]], "Rh_at_the_top": {"height_A": 0.99, "neighbours_A": {"Rh": [2.46, 2.49, 2.56, 2.57, 2.69, 2.79, 3.0]}, "next_atom_beyond_those_A": 3.1, "Voronoi_volume_A3": 16.4, "Bader_charge_e": 0.02}, "top_over_the_lowest_form_eV": {"r²SCAN": 0.57}}, {"hop": 4, "between_forms": ["one that isn't listed", "one that isn't listed"], "atoms_that_move_A": [["Rh", 2.07]], "Rh_at_the_top": {"height_A": 0.08, "neighbours_A": {"Rh": [2.6, 2.62, 2.67, 2.92, 2.93, 3.03, 3.08, 3.22], "Zn": [2.72]}, "next_atom_beyond_those_A": 3.39, "Voronoi_volume_A3": 18.3, "Bader_charge_e": 0.01}, "top_over_the_lowest_form_eV": {"r²SCAN": 0.62}}, {"hop": 5, "between_forms": ["F", "I"], "atoms_that_move_A": [["Rh", 2.07], ["Rh", 1.26]], "Rh_at_the_top": {"height_A": 0.11, "neighbours_A": {"Rh": [2.59, 2.61, 2.66, 2.92, 2.93, 3.02, 3.12, 3.2], "Zn": [2.74]}, "next_atom_beyond_those_A": 3.37, "Voronoi_volume_A3": 18.3, "Bader_charge_e": 0.01}, "top_over_its_two_ends_eV": {"r²SCAN": [0.49, 0.42]}, "top_over_the_lowest_form_eV": {"r²SCAN": 0.64}}, {"hop": 6, "between_forms": ["one that isn't listed", "one that isn't listed"], "atoms_that_move_A": [["Rh", 2.06], ["Rh", 1.24]], "Rh_at_the_top": {"height_A": 0.12, "neighbours_A": {"Rh": [2.59, 2.62, 2.67, 2.91, 2.93, 3.02, 3.11, 3.2], "Zn": [2.73]}, "next_atom_beyond_those_A": 3.36, "Voronoi_volume_A3": 18.2, "Bader_charge_e": 0.01}, "top_over_the_lowest_form_eV": {"r²SCAN": 0.64}}, {"hop": 7, "between_forms": ["K", "J"], "atoms_that_move_A": [["Rh", 2.08]], "Rh_at_the_top": {"height_A": 0.09, "neighbours_A": {"Rh": [2.59, 2.61, 2.67, 2.92, 2.93, 3.04, 3.1, 3.22], "Zn": [2.72]}, "next_atom_beyond_those_A": 3.39, "Voronoi_volume_A3": 18.3, "Bader_charge_e": 0.01}, "top_over_its_two_ends_eV": {"r²SCAN": [0.4, 0.43]}, "top_over_the_lowest_form_eV": {"r²SCAN": 0.65}}], "lowest_route_along_[310]": {"hops_in_a_repeat": 14, "repeat_A": {"[310]": 6.01, "[-130]": 0.0}, "highest_hop": 6, "migration_barrier_eV": {"r²SCAN": 0.64, "PBEsol": 0.66, "RPBE": 0.61}}, "lowest_route_along_[-130]": {"hops_in_a_repeat": 15, "repeat_A": {"[310]": 0.0, "[-130]": 6.01}, "highest_hop": 7, "migration_barrier_eV": {"r²SCAN": 0.65, "PBEsol": 0.67, "RPBE": 0.62}}}, {"defect": "Zn as an interstitial, or on a site beside an interstitial Rh atom", "searched": {"PET-MAD": {"starts": 260, "forms": 162, "paths": 1341}, "r²SCAN": {"forms": 29, "paths": 29, "further_tops_looked_at": 22}}, "forms": [{"form": "A", "Zn": {"height_A": 0.95, "neighbours_A": {"Rh": [2.39, 2.39, 2.4, 2.52, 2.52, 2.57, 2.57, 2.83, 2.84]}, "next_atom_beyond_those_A": 3.38, "Voronoi_volume_A3": 13.3, "from_the_nearest_Rh_site_A": 1.4, "Bader_charge_e": 0.43}, "host_atoms_well_off_their_sites": 5, "over_the_lowest_form_eV": {"r²SCAN": 0.0}}, {"form": "B", "Zn": {"height_A": 0.95, "neighbours_A": {"Rh": [2.39, 2.39, 2.4, 2.52, 2.52, 2.58, 2.58, 2.83, 2.84]}, "next_atom_beyond_those_A": 3.38, "Voronoi_volume_A3": 13.3, "from_the_nearest_Rh_site_A": 1.39, "Bader_charge_e": 0.43}, "host_atoms_well_off_their_sites": 5, "over_the_lowest_form_eV": {"r²SCAN": 0.01}}, {"form": "C", "Zn": {"height_A": 0.94, "neighbours_A": {"Rh": [2.39, 2.39, 2.41, 2.52, 2.52, 2.58, 2.59, 2.84, 2.84]}, "next_atom_beyond_those_A": 3.37, "Voronoi_volume_A3": 13.4, "from_the_nearest_Rh_site_A": 1.38, "Bader_charge_e": 0.43}, "host_atoms_well_off_their_sites": 5, "over_the_lowest_form_eV": {"r²SCAN": 0.05}}, {"form": "D", "Zn": {"height_A": 0.94, "neighbours_A": {"Rh": [2.36, 2.39, 2.39, 2.42, 2.42, 2.84, 2.86, 2.88, 2.9, 2.91]}, "next_atom_beyond_those_A": 3.5, "Voronoi_volume_A3": 13.6, "from_the_nearest_Rh_site_A": 1.03, "Bader_charge_e": 0.43}, "Rh_atom_farthest_off_a_site": {"height_A": 0.57, "neighbours_A": {"Zn": [2.36], "Rh": [2.45, 2.5, 2.54, 2.56, 2.56, 2.57, 2.58, 2.7, 3.05]}, "next_atom_beyond_those_A": 3.53, "Voronoi_volume_A3": 13.0, "from_the_nearest_Rh_site_A": 1.46}, "Zn_to_that_A": 2.36, "host_atoms_well_off_their_sites": 2, "over_the_lowest_form_eV": {"r²SCAN": 0.29}}, {"form": "E", "Zn": {"height_A": 0.88, "neighbours_A": {"Rh": [2.37, 2.38, 2.4, 2.41, 2.42, 2.75, 2.82, 2.85, 2.94, 2.94]}, "next_atom_beyond_those_A": 3.4, "Voronoi_volume_A3": 13.5, "from_the_nearest_Rh_site_A": 1.12, "Bader_charge_e": 0.43}, "Rh_atom_farthest_off_a_site": {"height_A": 0.58, "neighbours_A": {"Zn": [2.38], "Rh": [2.45, 2.49, 2.55, 2.56, 2.57, 2.58, 2.59, 2.69, 3.05]}, "next_atom_beyond_those_A": 3.47, "Voronoi_volume_A3": 13.0, "from_the_nearest_Rh_site_A": 1.41}, "Zn_to_that_A": 2.38, "host_atoms_well_off_their_sites": 2, "over_the_lowest_form_eV": {"r²SCAN": 0.31}}, {"form": "F", "Zn": {"height_A": 0.89, "neighbours_A": {"Rh": [2.37, 2.38, 2.4, 2.41, 2.42, 2.79, 2.84, 2.87, 2.91, 2.93]}, "next_atom_beyond_those_A": 3.44, "Voronoi_volume_A3": 13.5, "from_the_nearest_Rh_site_A": 1.06, "Bader_charge_e": 0.43}, "Rh_atom_farthest_off_a_site": {"height_A": 0.57, "neighbours_A": {"Zn": [2.37], "Rh": [2.45, 2.5, 2.54, 2.56, 2.57, 2.57, 2.59, 2.69, 3.06]}, "next_atom_beyond_those_A": 3.5, "Voronoi_volume_A3": 13.0, "from_the_nearest_Rh_site_A": 1.45}, "Zn_to_that_A": 2.37, "host_atoms_well_off_their_sites": 2, "over_the_lowest_form_eV": {"r²SCAN": 0.32}}, {"form": "G", "Zn": {"height_A": 0.79, "neighbours_A": {"Rh": [2.43, 2.47, 2.49, 2.52, 2.52, 2.7, 2.73, 2.78, 2.91, 2.99, 3.03]}, "next_atom_beyond_those_A": 3.18, "Voronoi_volume_A3": 13.9, "from_the_nearest_Rh_site_A": 0.84, "Bader_charge_e": 0.48}, "Rh_atom_farthest_off_a_site": {"height_A": 0.56, "neighbours_A": {"Rh": [2.37, 2.48, 2.53, 2.56, 2.58, 2.58, 2.58, 2.69], "Zn": [2.43]}, "next_atom_beyond_those_A": 3.1, "Voronoi_volume_A3": 12.9, "from_the_nearest_Rh_site_A": 1.45}, "Zn_to_that_A": 2.43, "host_atoms_well_off_their_sites": 2, "over_the_lowest_form_eV": {"r²SCAN": 0.37}}], "lowest_form_over_the_lowest_state_of_Zn_here_eV": {"r²SCAN": 1.47, "PBEsol": 1.55, "RPBE": 1.36}, "main_hops": [{"hop": 1, "between_forms": ["one that isn't listed", "F"], "atoms_that_move_A": [["Rh", 1.77], ["Rh", 1.45], ["Zn", 1.39], ["Rh", 1.21], ["Rh", 1.12]], "Zn_at_the_top": {"height_A": 0.59, "neighbours_A": {"Rh": [2.4, 2.42, 2.42, 2.56, 2.57, 2.57, 2.58, 2.63, 2.71]}, "next_atom_beyond_those_A": 3.08, "Voronoi_volume_A3": 13.2, "Bader_charge_e": 0.43}, "top_over_the_lowest_form_eV": {"r²SCAN": 0.58}}, {"hop": 2, "between_forms": ["one that isn't listed", "one that isn't listed"], "atoms_that_move_A": [["Rh", 1.81], ["Rh", 1.51], ["Zn", 1.46], ["Rh", 1.28], ["Rh", 1.19]], "Zn_at_the_top": {"height_A": 0.58, "neighbours_A": {"Rh": [2.39, 2.42, 2.42, 2.56, 2.57, 2.57, 2.58, 2.62, 2.7]}, "next_atom_beyond_those_A": 3.09, "Voronoi_volume_A3": 13.1, "Bader_charge_e": 0.43}, "top_over_the_lowest_form_eV": {"r²SCAN": 0.59}}, {"hop": 3, "between_forms": ["one that isn't listed", "one that isn't listed"], "atoms_that_move_A": [["Zn", 1.6], ["Rh", 1.26], ["Rh", 1.25], ["Rh", 0.81]], "Zn_at_the_top": {"height_A": 0.01, "neighbours_A": {"Rh": [2.3, 2.3, 2.35, 2.35, 2.46, 2.47, 2.5, 2.5, 2.93, 2.95]}, "next_atom_beyond_those_A": 3.85, "Voronoi_volume_A3": 11.3, "Bader_charge_e": 0.38}, "top_over_the_lowest_form_eV": {"r²SCAN": 0.62}}, {"hop": 4, "between_forms": ["F", "E"], "atoms_that_move_A": [["Zn", 1.78], ["Rh", 1.37], ["Rh", 1.33], ["Rh", 0.97], ["Rh", 0.97]], "Zn_at_the_top": {"height_A": 0.0, "neighbours_A": {"Rh": [2.3, 2.3, 2.34, 2.35, 2.47, 2.47, 2.5, 2.51, 2.93, 2.94]}, "next_atom_beyond_those_A": 3.85, "Voronoi_volume_A3": 11.3, "Bader_charge_e": 0.38}, "top_over_its_two_ends_eV": {"r²SCAN": [0.3, 0.32]}, "top_over_the_lowest_form_eV": {"r²SCAN": 0.62}}, {"hop": 5, "between_forms": ["D", "G"], "atoms_that_move_A": [["Zn", 2.21], ["Rh", 1.79], ["Rh", 1.61], ["Rh", 0.99], ["Rh", 0.9]], "Zn_at_the_top": {"height_A": 0.0, "neighbours_A": {"Rh": [2.3, 2.3, 2.34, 2.34, 2.46, 2.47, 2.51, 2.51, 2.93, 2.94]}, "next_atom_beyond_those_A": 3.85, "Voronoi_volume_A3": 11.3, "Bader_charge_e": 0.38}, "top_over_its_two_ends_eV": {"r²SCAN": [0.35, 0.27]}, "top_over_the_lowest_form_eV": {"r²SCAN": 0.64}}], "lowest_route_along_[310]": {"hops_in_a_repeat": 19, "repeat_A": {"[310]": 6.01, "[-130]": 0.0}, "highest_hop": 4, "migration_barrier_eV": {"r²SCAN": 0.62, "PBEsol": 0.65, "RPBE": 0.64}}, "lowest_route_along_[-130]": {"hops_in_a_repeat": 9, "repeat_A": {"[310]": 0.0, "[-130]": 6.01}, "highest_hop": 5, "migration_barrier_eV": {"r²SCAN": 0.64, "PBEsol": 0.67, "RPBE": 0.66}}}], "result": {"in the perfect crystal": {"carried_in_r²SCAN_by": "Zn in place of Rh, with one Rh vacancy", "activation_energy_eV": {"r²SCAN": 3.48, "PBEsol": 3.81, "RPBE": 3.24}}, "along [310]": {"carried_in_r²SCAN_by": "Zn in place of Rh, with one Rh vacancy", "activation_energy_eV": {"r²SCAN": 1.77, "PBEsol": 1.9, "RPBE": 1.61}}, "along [-130]": {"carried_in_r²SCAN_by": "Zn in place of Rh, with one Rh vacancy", "activation_energy_eV": {"r²SCAN": 1.79, "PBEsol": 1.92, "RPBE": 1.62}}, "segregation_energy_eV_negative_if_bound": {"r²SCAN": -0.21, "PBEsol": -0.26, "RPBE": -0.21}, "easiest_top_over_the_lowest_state_in_the_perfect_crystal_eV": {"r²SCAN": 1.56, "PBEsol": 1.65, "RPBE": 1.4}, "easiest_direction_less_the_perfect_crystal_eV": {"r²SCAN": -1.71, "PBEsol": -1.91, "RPBE": -1.63}, "agreement": "The methods agree on the sign. In r²SCAN, PBEsol and RPBE the activation energy is lower along the boundary. They span 0.28 eV, or 15% of the largest.", "with_the_segregation_energy_counted": {"about": "That difference plus the segregation energy is the change in the activation energy of the flux of Zn, while it's dilute and in equilibrium with the perfect crystal. A strongly bound one soon fills its sites, and then gains less.", "easiest_direction_less_the_perfect_crystal_eV": {"r²SCAN": -1.92, "PBEsol": -2.17, "RPBE": -1.85}, "agreement": "The methods agree on the sign. In r²SCAN, PBEsol and RPBE that flux has a lower activation energy along the boundary. They span 0.32 eV, or 15% of the largest."}, "second_code": "On the same structures and the relaxations' k-points, r²SCAN gives the easiest route a migration barrier of 0.64 eV in our DFT code and 0.64 eV in VASP, 0% apart.", "log10_rates": {"about": "The common logarithm of (kT/h) exp(−E/kT), per second, with that activation energy as E. The prefactor is assumed, and entropies and correlation are left out, so it may be off by a few powers of ten.", "at_100_C": {"easiest direction": {"r²SCAN": -11.0, "PBEsol": -12.8, "RPBE": -8.9, "spread": 3.9}, "perfect crystal": {"r²SCAN": -34.1, "PBEsol": -38.6, "RPBE": -30.9, "spread": 7.7}}, "at_400_C": {"easiest direction": {"r²SCAN": -0.1, "PBEsol": -1.1, "RPBE": 1.1, "spread": 2.2}, "perfect crystal": {"r²SCAN": -12.9, "PBEsol": -15.4, "RPBE": -11.1, "spread": 4.3}}}}, "structures": {"of": "Zn in place of Rh, with one Rh vacancy, at the boundary, relaxed in r²SCAN", "cell_A": [[6.0093, 6.0093, 0.0], [-6.0093, 6.0093, 0.0], [-1.7949, 2.9904, 29.013]], "boundary_at_z_A": 14.51, "symbols": "Rh Rh Rh Rh Rh Rh Rh Rh Rh Rh Rh Rh Rh Rh Rh Rh Rh Rh Rh Rh Rh Rh Rh Rh Rh Rh Rh Rh Rh Rh Rh Rh Rh Rh Rh Rh Rh Rh Rh Rh Rh Rh Rh Rh Rh Rh Rh Rh Rh Rh Rh Rh Rh Rh Rh Rh Rh Rh Rh Rh Rh Rh Rh Rh Rh Rh Rh Rh Rh Rh Rh Rh Rh Rh Rh Rh Rh Rh Rh Rh Rh Rh Rh Rh Rh Rh Rh Rh Rh Rh Rh Rh Rh Rh Rh Rh Rh Rh Rh Rh Rh Rh Rh Rh Rh Rh Rh Rh Rh Rh Rh Rh Rh Rh Rh Rh Rh Rh Rh Rh Rh Rh Rh Rh Rh Rh Rh Rh Rh Rh Rh Rh Rh Rh Rh Rh Rh Rh Rh Rh Rh Rh Rh Rh Rh Rh Rh Rh Zn", "lowest_form_A": [[1.2, 3.61, 0.05], [4.21, 0.6, 1.85], [1.78, 5.39, 2.1], [0.62, 1.82, 2.1], [5.42, 4.19, 2.1], [2.99, 3.03, 2.1], [1.83, 5.38, 28.81], [4.2, 4.18, 28.82], [0.62, 3.02, 28.82], [2.99, 7.82, 28.82], [1.2, 9.62, 0.05], [4.21, 6.61, 1.85], [1.78, 11.4, 2.1], [0.62, 7.83, 2.1], [5.42, 10.2, 2.1], [2.99, 9.04, 2.1], [1.83, 11.4, 28.81], [4.2, 10.19, 28.82], [0.62, 9.03, 28.82], [2.99, 13.83, 28.82], [4.82, 2.39, 3.92], [3.62, 4.82, 3.92], [2.43, 1.2, 3.92], [0.01, 6.02, 3.92], [1.22, 3.61, 3.96], [5.43, 4.21, 5.84], [0.64, 1.8, 5.84], [3.04, 3.01, 5.84], [4.24, 6.62, 5.84], [1.84, 5.42, 5.84], [4.86, 2.41, 7.74], [0.05, 6.02, 7.74], [2.46, 1.21, 7.75], [3.65, 4.81, 7.75], [1.25, 3.61, 7.75], [4.27, 6.62, 9.65], [1.86, 5.43, 9.66], [0.67, 1.81, 9.65], [5.48, 4.22, 9.65], [3.07, 3.01, 9.66], [4.91, 2.4, 11.55], [0.1, 6.03, 11.61], [2.47, 7.22, 11.58], [3.68, 4.82, 11.53], [1.26, 3.64, 11.58], [3.11, 3.0, 13.36], [-0.53, 4.2, 13.52], [0.67, 1.85, 13.38], [4.31, 6.64, 13.38], [1.94, 5.41, 13.49], [4.77, 2.35, 15.44], [3.46, 5.99, 15.63], [2.2, 3.65, 15.6], [-0.68, 6.6, 17.51], [0.48, 3.01, 17.42], [4.09, 4.17, 17.42], [2.91, 7.78, 17.43], [1.67, 5.41, 17.47], [2.33, 3.58, 19.35], [-0.08, 4.78, 19.36], [3.53, 5.99, 19.35], [-1.28, 2.38, 19.36], [1.13, 7.2, 19.36], [4.15, 4.18, 21.26], [2.95, 7.78, 21.26], [0.53, 2.98, 21.25], [1.74, 5.39, 21.26], [-0.66, 6.6, 21.26], [-1.25, 2.38, 23.17], [2.36, 3.59, 23.16], [-0.04, 4.79, 23.17], [1.16, 7.2, 23.17], [3.56, 5.99, 23.17], [-0.63, 6.6, 25.07], [2.98, 7.79, 25.07], [4.19, 4.19, 25.08], [0.56, 2.99, 25.07], [1.77, 5.4, 25.07], [2.39, 3.6, 26.95], [3.6, 6.0, 26.99], [-0.02, 4.81, 26.99], [1.18, 7.2, 26.99], [-1.21, 8.39, 26.99], [4.82, 8.4, 3.92], [3.63, 10.83, 3.92], [2.43, 7.21, 3.92], [0.01, 12.02, 3.92], [1.22, 9.62, 3.96], [5.44, 10.22, 5.84], [0.63, 7.81, 5.84], [3.05, 9.02, 5.84], [4.24, 12.62, 5.84], [1.84, 11.43, 5.84], [4.86, 8.43, 7.74], [0.05, 12.02, 7.75], [2.46, 7.23, 7.75], [3.65, 10.82, 7.74], [1.25, 9.62, 7.75], [4.27, 12.62, 9.65], [1.88, 11.42, 9.66], [0.67, 7.82, 9.65], [5.47, 10.24, 9.65], [3.06, 9.03, 9.65], [4.89, 8.44, 11.54], [0.09, 12.03, 11.56], [2.48, 13.22, 11.56], [3.7, 10.83, 11.59], [1.28, 9.63, 11.57], [3.12, 9.01, 13.38], [-0.55, 10.21, 13.36], [0.72, 7.88, 13.57], [4.31, 12.65, 13.4], [1.85, 11.42, 13.58], [4.75, 8.38, 15.45], [1.15, 13.17, 15.68], [3.54, 11.92, 15.64], [-0.08, 10.82, 15.67], [2.24, 9.56, 15.61], [-0.7, 12.62, 17.46], [0.51, 8.96, 17.43], [4.14, 10.17, 17.43], [2.95, 13.8, 17.43], [1.74, 11.38, 17.49], [2.34, 9.58, 19.36], [-0.09, 10.79, 19.35], [3.53, 11.99, 19.37], [-1.28, 8.41, 19.36], [1.13, 13.21, 19.36], [4.14, 10.2, 21.27], [2.94, 13.81, 21.26], [0.55, 9.01, 21.26], [1.74, 11.42, 21.25], [-0.66, 12.59, 21.25], [-1.25, 8.4, 23.16], [2.36, 9.6, 23.17], [-0.04, 10.8, 23.17], [1.16, 13.21, 23.17], [3.56, 12.0, 23.17], [-0.63, 12.6, 25.07], [2.98, 13.8, 25.07], [4.19, 10.21, 25.07], [0.57, 9.0, 25.07], [1.77, 11.41, 25.07], [2.39, 9.6, 26.95], [3.6, 12.01, 26.99], [-0.02, 10.82, 26.99], [1.18, 13.21, 26.99], [-1.21, 14.4, 26.99], [0.28, 5.94, 15.31]], "top_of_the_easiest_route_A": [[1.2, 3.61, 0.05], [4.21, 0.6, 1.85], [1.78, 5.39, 2.1], [0.62, 1.82, 2.1], [5.42, 4.19, 2.1], [2.99, 3.03, 2.1], [1.83, 5.38, 28.81], [4.2, 4.18, 28.82], [0.62, 3.02, 28.82], [2.99, 7.82, 28.82], [1.2, 9.62, 0.05], [4.21, 6.61, 1.85], [1.78, 11.4, 2.1], [0.62, 7.83, 2.1], [5.42, 10.2, 2.1], [2.99, 9.04, 2.1], [1.83, 11.4, 28.81], [4.2, 10.19, 28.82], [0.62, 9.03, 28.82], [2.99, 13.83, 28.82], [4.82, 2.4, 3.92], [3.62, 4.83, 3.92], [2.43, 1.21, 3.92], [0.0, 6.02, 3.92], [1.22, 3.62, 3.96], [5.43, 4.23, 5.84], [0.63, 1.82, 5.84], [3.04, 3.02, 5.84], [4.24, 6.64, 5.84], [1.84, 5.44, 5.84], [4.86, 2.44, 7.74], [0.06, 6.04, 7.75], [2.46, 1.24, 7.74], [3.64, 4.84, 7.74], [1.24, 3.63, 7.75], [4.26, 6.65, 9.65], [1.86, 5.46, 9.66], [0.67, 1.84, 9.66], [5.47, 4.26, 9.65], [3.06, 3.05, 9.65], [4.9, 2.5, 11.55], [0.09, 6.08, 11.57], [2.47, 7.25, 11.58], [3.69, 4.87, 11.57], [1.29, 3.68, 11.56], [2.27, 3.49, 15.62], [-0.56, 4.24, 13.34], [0.69, 1.9, 13.38], [4.33, 6.66, 13.39], [1.87, 5.48, 13.6], [4.75, 2.34, 15.47], [1.13, 7.11, 15.66], [-0.06, 4.77, 15.66], [-0.69, 6.56, 17.46], [0.5, 2.92, 17.44], [4.16, 4.12, 17.43], [2.93, 7.76, 17.42], [1.74, 5.33, 17.48], [2.35, 3.53, 19.35], [-0.08, 4.73, 19.36], [3.54, 5.95, 19.35], [-1.28, 2.33, 19.34], [1.14, 7.16, 19.36], [4.14, 4.16, 21.26], [2.95, 7.75, 21.27], [0.56, 2.96, 21.26], [1.74, 5.37, 21.25], [-0.67, 6.56, 21.25], [-1.25, 2.36, 23.16], [2.36, 3.56, 23.16], [-0.04, 4.77, 23.16], [1.16, 7.17, 23.17], [3.56, 5.96, 23.17], [-0.63, 6.58, 25.07], [2.98, 7.77, 25.07], [4.19, 4.18, 25.07], [0.57, 2.97, 25.08], [1.77, 5.39, 25.07], [2.39, 3.59, 26.95], [3.61, 5.99, 26.99], [-0.01, 4.8, 26.99], [1.18, 7.19, 26.99], [-1.21, 8.38, 26.99], [4.82, 8.41, 3.92], [3.62, 10.84, 3.92], [2.43, 7.22, 3.92], [0.0, 12.03, 3.92], [1.22, 9.63, 3.96], [5.43, 10.24, 5.84], [0.63, 7.83, 5.84], [3.04, 9.04, 5.84], [4.24, 12.64, 5.84], [1.84, 11.45, 5.85], [4.85, 8.46, 7.75], [0.04, 12.06, 7.75], [2.45, 7.25, 7.74], [3.65, 10.86, 7.76], [1.24, 9.65, 7.75], [4.27, 12.67, 9.66], [1.86, 11.47, 9.65], [0.67, 7.86, 9.65], [5.47, 10.27, 9.65], [3.05, 9.06, 9.65], [4.88, 8.45, 11.52], [0.08, 12.04, 11.59], [2.48, 13.28, 11.56], [3.66, 10.88, 11.55], [1.25, 9.7, 11.58], [3.11, 9.03, 13.36], [-2.83, 9.12, 13.37], [0.62, 8.01, 13.42], [4.3, 12.7, 13.39], [1.9, 11.46, 13.54], [4.74, 8.36, 15.44], [1.06, 13.02, 15.63], [3.5, 11.93, 15.63], [-0.38, 10.56, 14.39], [2.12, 9.61, 15.56], [-0.69, 12.52, 17.45], [0.5, 8.96, 17.45], [4.11, 10.12, 17.43], [2.92, 13.74, 17.44], [1.69, 11.31, 17.47], [2.34, 9.55, 19.37], [-0.08, 10.75, 19.35], [3.53, 11.95, 19.35], [-1.27, 8.34, 19.37], [1.13, 13.16, 19.36], [4.16, 10.15, 21.25], [2.94, 13.76, 21.26], [0.54, 8.96, 21.26], [1.75, 11.35, 21.26], [-0.65, 12.57, 21.26], [-1.25, 8.37, 23.16], [2.37, 9.57, 23.17], [-0.04, 10.77, 23.16], [1.16, 13.18, 23.17], [3.57, 11.97, 23.17], [-0.63, 12.59, 25.07], [2.98, 13.78, 25.08], [4.19, 10.19, 25.07], [0.56, 8.98, 25.07], [1.78, 11.39, 25.07], [2.39, 9.6, 26.95], [3.61, 12.0, 26.99], [-0.01, 10.81, 26.99], [1.18, 13.2, 26.99], [-1.21, 14.39, 26.99], [3.56, 5.85, 15.61]]}, "notes_on_the_results": {"doubts": ["For Zn as an interstitial, or on a site beside an interstitial Rh atom, at the boundary: its highest hop along [310] moves 5 atoms at once, by 6.4 Å in all, in a cell only 8.5 Å wide, so its barrier may depend on that width.", "For Zn as an interstitial, or on a site beside an interstitial Rh atom, at the boundary: its highest hop along [-130] moves 5 atoms at once, by 7.5 Å in all, in a cell only 8.5 Å wide, so its barrier may depend on that width."]}, "run_times": ["search for forms and paths on the learned potential PET-MAD, 28 runs (107 to 151 atoms): 2 to 2,204 s each on 8 vCPUs (AMD EPYC, Intel Xeon).", "search for forms and paths on the learned potential PET-MAD, 2 runs (149 to 151 atoms): 2,225 to 6,046 s each on 16 vCPUs (Intel Xeon).", "force constants on the learned potential PET-MAD, from which DFT's optimiser starts, 39 runs (149 to 151 atoms): 43 to 360 s each on 8 vCPUs (AMD EPYC, Intel Xeon).", "r²SCAN relaxations of forms, paths and saddles in our DFT code, 45 runs (149 to 151 atoms): 12 to 194 s each on one H100.", "r²SCAN single point, with a search for lower electronic states, in our DFT code, 38 runs (107 to 151 atoms): 33 to 102 s each on one H100.", "PBEsol stresses of the perfect crystal, for its lattice, in our DFT code (1 atoms): 6 s on 16 vCPUs (AMD EPYC).", "PBEsol single point, with a search for lower electronic states, in our DFT code, 12 runs (149 to 151 atoms): 29 to 31 s each on one H100.", "RPBE stresses of the perfect crystal, for its lattice, in our DFT code (1 atoms): 5 s on 16 vCPUs (AMD EPYC).", "RPBE single point, with a search for lower electronic states, in our DFT code, 12 runs (149 to 151 atoms): 28 to 31 s each on one H100.", "r²SCAN single point, with a search for lower electronic states, in our DFT code, 2 runs (108 to 150 atoms): 39 to 83 s each on one H200.", "PBEsol single point, with a search for lower electronic states, in our DFT code (150 atoms): 30 s on one H200.", "RPBE single point, with a search for lower electronic states, in our DFT code (150 atoms): 29 s on one H200.", "r²SCAN relaxations of forms, paths and saddles in our DFT code, 6 runs (107 to 108 atoms): 239 to 545 s each on 8 vCPUs (AMD EPYC, AMD EPYC 9755).", "PBEsol single point, with a search for lower electronic states, in our DFT code, 5 runs (107 to 108 atoms): 139 to 459 s each on 8 vCPUs (AMD EPYC, AMD EPYC 9755).", "RPBE single point, with a search for lower electronic states, in our DFT code, 5 runs (107 to 108 atoms): 259 to 448 s each on 8 vCPUs (AMD EPYC, AMD EPYC 9755)."]}